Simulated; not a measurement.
{"series": "Quadrupole couplings: pairs of H in oxygen vacancies in amorphous In–Ga oxide (In:Ga = 3:1)", "what_changes": "the site", "about": "These values are gathered from the members' own records, and the series may have further members that aren't given here. A pair of members is compared in the methods that have both. The methods disagree on it if two put it in opposite orders, each by more than any stated margin, and it's otherwise too close to tell if one is within that margin. Signs are counted likewise. A percentage is null where the mean size is within the margin. Agreement between methods doesn't show that they're right.", "quantities": [{"quantity": "the size of ⁷¹Ga's C_Q at the nearest metal to an H on metal at charge 0, in MHz", "methods_and_checks": ["Plane-wave PAW DFT in VASP 6.6.1, with the potentials In_d, Ga_d_GW, Zn, O and H, at 450 eV, in a periodic amorphous cell of about 72 metal atoms, made self-consistent at the one k-point (¼, ¼, ¼). Each run begins with a rough one in PBEsol, which in a charged cell gives a BRMIX warning, as it starts from neutral atoms. Every run is a single point at a structure that r²SCAN relaxed in our DFT code, in a cell that a learned potential had quenched. A defect's structure is a minimum from a search about one site. It needn't be the lowest there, nor its charge the stable one. The cell has one defect for about 100 O, and a uniform background cancels any charge. Its O are matched to the perfect film's by the least movement, which also names any vacant site, and a distance from the defect is from the nearest of that site and its H. r²SCAN and LAK are meta-GGAs, and HSE06 is a screened hybrid. A quadrupole coupling, as NMR sees it, is C_Q = eQV_zz/h, where V_zz is the largest principal value in size of the electric field gradient at the nucleus, with the atoms at rest and no spin. η is that tensor's asymmetry, from 0 to 1, and near 1 the sign of C_Q means little. Q is 2.85783 for ²H, −25.58 for ¹⁷O, 772 for ¹¹⁵In, 107 for ⁷¹Ga and 122 for ⁶⁷Zn, in mb (Pyykkö, Mol. Phys. 116, 1328, 2018), the last good to 8%. The cores are frozen, so their polarisation is left out. The atoms described are any H, any hydroxyl's O, the nearest metal to any H on metal and, where electrons are trapped, the nearby metal or pair of metals whose spheres gain most s electrons in r²SCAN. Beside an H, those must also match the metals that hold the electrons in our DFT code. If that leaves no O or no metal, the most changed one is added, which is that within 4 Å whose 1s level the defect moves most, up or down. In, Ga and Zn count as bonded to O within 2.65, 2.35 and 2.5 Å, and to H within 2.45, 2.2 and 2.25, and H to O within 1.3. Against PySCF's r²SCAN with all electrons in 11 small molecules, the gradients at In, Ga and Zn were on average 10 to 12% too small with the usual potentials, and 2 to 4% with semicore ones, which free the next s and p shells. With either they were about 4% too small at O, and 3% too large at H. In four cells of amorphous InGaZnO₄, semicore potentials raised In's by 10%, Ga's by 9% and Zn's by 4%. No value here is corrected for that. In five defects' cells with the usual potentials, a cutoff of 600 eV or four k-points moved an element's in r²SCAN by under 1% on average. No larger cell was tried, and no second code has repeated a film. Against seven measured couplings of Zn, Ga and O in crystalline oxides and hydroxides, r²SCAN's median miss was 20%, which misses our bar of 15%, LAK's 20% and HSE06's 18%. r²SCAN's were 20 to 26% too small at three Ga, 43% at the one Zn, and up to 17% too large at three O. With semicore potentials, which we tried afterwards, its median miss was 18%. We found none at In or H, or in a film."], "members": [{"member": "cell 1, site 102, Ga 57 (3 O and 1 H)", "r²SCAN": 13.8, "LAK": 13.8, "HSE06": 14.7}, {"member": "cell 1, site 102, Ga 61 (4 O and 1 H)", "r²SCAN": 22.3, "LAK": 22.7, "HSE06": 22.8}, {"member": "cell 2, site 76, Ga 56 (3 O and 1 H)", "r²SCAN": 13.9, "LAK": 14.0, "HSE06": 14.2}, {"member": "cell 2, site 76, Ga 64 (3 O and 1 H)", "r²SCAN": 33.3, "LAK": 33.4, "HSE06": 34.1}, {"member": "cell 3, site 142, Ga 56 (4 O and 1 H)", "r²SCAN": 34.0, "LAK": 34.3, "HSE06": 35.0}, {"member": "cell 3, site 142, Ga 70 (3 O and 1 H)", "r²SCAN": 12.4, "LAK": 12.2, "HSE06": 12.5}, {"member": "cell 7, site 149, Ga 62 (3 O and 1 H)", "r²SCAN": 25.2, "LAK": 25.2, "HSE06": 25.9}, {"member": "cell 7, site 149, Ga 67 (3 O and 1 H)", "r²SCAN": 20.0, "LAK": 19.9, "HSE06": 20.5}, {"member": "cell 8, site 91, Ga 62 (4 O and 1 H)", "r²SCAN": 17.8, "LAK": 18.2, "HSE06": 18.2}], "agreement": {"margin": 0.2, "all methods": {"on_each_member's_sign": {"agree": 9, "disagree": 0}, "on_each_pair's_order": {"agree": 35, "disagree": 0, "too_close_to_tell": 1}}, "LAK against r²SCAN": {"on_each_member's_sign": {"agree": 9, "disagree": 0}, "on_each_pair's_order": {"agree": 35, "disagree": 0, "too_close_to_tell": 1}, "mean_difference": 0.111, "mean_absolute_difference_as_percent_of_the_mean_size": 0.8, "mean_absolute_difference_in_changes_between_members_as_percent_of_their_mean_size": 2.7}, "HSE06 against r²SCAN": {"on_each_member's_sign": {"agree": 9, "disagree": 0}, "on_each_pair's_order": {"agree": 35, "disagree": 0, "too_close_to_tell": 1}, "mean_difference": 0.578, "mean_absolute_difference_as_percent_of_the_mean_size": 2.7, "mean_absolute_difference_in_changes_between_members_as_percent_of_their_mean_size": 3.7}}}, {"quantity": "the size of ⁷¹Ga's C_Q at the nearest metal to an H on metal at charge +2, in MHz", "methods_and_checks": ["Plane-wave PAW DFT in VASP 6.6.1, with the potentials In_d, Ga_d_GW, Zn, O and H, at 450 eV, in a periodic amorphous cell of about 72 metal atoms, made self-consistent at the one k-point (¼, ¼, ¼). Each run begins with a rough one in PBEsol, which in a charged cell gives a BRMIX warning, as it starts from neutral atoms. Every run is a single point at a structure that r²SCAN relaxed in our DFT code, in a cell that a learned potential had quenched. A defect's structure is a minimum from a search about one site. It needn't be the lowest there, nor its charge the stable one. The cell has one defect for about 100 O, and a uniform background cancels any charge. Its O are matched to the perfect film's by the least movement, which also names any vacant site, and a distance from the defect is from the nearest of that site and its H. r²SCAN and LAK are meta-GGAs, and HSE06 is a screened hybrid. A quadrupole coupling, as NMR sees it, is C_Q = eQV_zz/h, where V_zz is the largest principal value in size of the electric field gradient at the nucleus, with the atoms at rest and no spin. η is that tensor's asymmetry, from 0 to 1, and near 1 the sign of C_Q means little. Q is 2.85783 for ²H, −25.58 for ¹⁷O, 772 for ¹¹⁵In, 107 for ⁷¹Ga and 122 for ⁶⁷Zn, in mb (Pyykkö, Mol. Phys. 116, 1328, 2018), the last good to 8%. The cores are frozen, so their polarisation is left out. The atoms described are any H, any hydroxyl's O, the nearest metal to any H on metal and, where electrons are trapped, the nearby metal or pair of metals whose spheres gain most s electrons in r²SCAN. Beside an H, those must also match the metals that hold the electrons in our DFT code. If that leaves no O or no metal, the most changed one is added, which is that within 4 Å whose 1s level the defect moves most, up or down. In, Ga and Zn count as bonded to O within 2.65, 2.35 and 2.5 Å, and to H within 2.45, 2.2 and 2.25, and H to O within 1.3. Against PySCF's r²SCAN with all electrons in 11 small molecules, the gradients at In, Ga and Zn were on average 10 to 12% too small with the usual potentials, and 2 to 4% with semicore ones, which free the next s and p shells. With either they were about 4% too small at O, and 3% too large at H. In four cells of amorphous InGaZnO₄, semicore potentials raised In's by 10%, Ga's by 9% and Zn's by 4%. No value here is corrected for that. In five defects' cells with the usual potentials, a cutoff of 600 eV or four k-points moved an element's in r²SCAN by under 1% on average. No larger cell was tried, and no second code has repeated a film. Against seven measured couplings of Zn, Ga and O in crystalline oxides and hydroxides, r²SCAN's median miss was 20%, which misses our bar of 15%, LAK's 20% and HSE06's 18%. r²SCAN's were 20 to 26% too small at three Ga, 43% at the one Zn, and up to 17% too large at three O. With semicore potentials, which we tried afterwards, its median miss was 18%. We found none at In or H, or in a film."], "members": [{"member": "cell 1, site 102, Ga 57 (3 O and 1 H)", "r²SCAN": 19.6, "LAK": 19.7, "HSE06": 20.4}, {"member": "cell 2, site 76, Ga 56 (3 O and 1 H)", "r²SCAN": 15.7, "LAK": 15.8, "HSE06": 16.7}, {"member": "cell 3, site 142, Ga 70 (3 O and 1 H)", "note": "Its form leaves a lasting rearrangement of the film.", "r²SCAN": 11.6, "LAK": 11.4, "HSE06": 12.0}, {"member": "cell 7, site 149, Ga 67 (3 O and 1 H)", "r²SCAN": 16.8, "LAK": 16.8, "HSE06": 17.1}, {"member": "cell 8, site 91, Ga 62 (4 O and 1 H)", "r²SCAN": 18.6, "LAK": 18.8, "HSE06": 19.6}], "agreement": {"margin": 0.2, "all methods": {"on_each_member's_sign": {"agree": 5, "disagree": 0}, "on_each_pair's_order": {"agree": 10, "disagree": 0}}, "LAK against r²SCAN": {"on_each_member's_sign": {"agree": 5, "disagree": 0}, "on_each_pair's_order": {"agree": 10, "disagree": 0}, "mean_difference": 0.04, "mean_absolute_difference_as_percent_of_the_mean_size": 0.7, "mean_absolute_difference_in_changes_between_members_as_percent_of_their_mean_size": 4.8}, "HSE06 against r²SCAN": {"on_each_member's_sign": {"agree": 5, "disagree": 0}, "on_each_pair's_order": {"agree": 10, "disagree": 0}, "mean_difference": 0.7, "mean_absolute_difference_as_percent_of_the_mean_size": 4.3, "mean_absolute_difference_in_changes_between_members_as_percent_of_their_mean_size": 10.6}}}, {"quantity": "the size of ²H's C_Q at an H on metal at charge 0, in MHz", "methods_and_checks": ["Plane-wave PAW DFT in VASP 6.6.1, with the potentials In_d, Ga_d_GW, Zn, O and H, at 450 eV, in a periodic amorphous cell of about 72 metal atoms, made self-consistent at the one k-point (¼, ¼, ¼). Each run begins with a rough one in PBEsol, which in a charged cell gives a BRMIX warning, as it starts from neutral atoms. Every run is a single point at a structure that r²SCAN relaxed in our DFT code, in a cell that a learned potential had quenched. A defect's structure is a minimum from a search about one site. It needn't be the lowest there, nor its charge the stable one. The cell has one defect for about 100 O, and a uniform background cancels any charge. Its O are matched to the perfect film's by the least movement, which also names any vacant site, and a distance from the defect is from the nearest of that site and its H. r²SCAN and LAK are meta-GGAs, and HSE06 is a screened hybrid. A quadrupole coupling, as NMR sees it, is C_Q = eQV_zz/h, where V_zz is the largest principal value in size of the electric field gradient at the nucleus, with the atoms at rest and no spin. η is that tensor's asymmetry, from 0 to 1, and near 1 the sign of C_Q means little. Q is 2.85783 for ²H, −25.58 for ¹⁷O, 772 for ¹¹⁵In, 107 for ⁷¹Ga and 122 for ⁶⁷Zn, in mb (Pyykkö, Mol. Phys. 116, 1328, 2018), the last good to 8%. The cores are frozen, so their polarisation is left out. The atoms described are any H, any hydroxyl's O, the nearest metal to any H on metal and, where electrons are trapped, the nearby metal or pair of metals whose spheres gain most s electrons in r²SCAN. Beside an H, those must also match the metals that hold the electrons in our DFT code. If that leaves no O or no metal, the most changed one is added, which is that within 4 Å whose 1s level the defect moves most, up or down. In, Ga and Zn count as bonded to O within 2.65, 2.35 and 2.5 Å, and to H within 2.45, 2.2 and 2.25, and H to O within 1.3. Against PySCF's r²SCAN with all electrons in 11 small molecules, the gradients at In, Ga and Zn were on average 10 to 12% too small with the usual potentials, and 2 to 4% with semicore ones, which free the next s and p shells. With either they were about 4% too small at O, and 3% too large at H. In four cells of amorphous InGaZnO₄, semicore potentials raised In's by 10%, Ga's by 9% and Zn's by 4%. No value here is corrected for that. In five defects' cells with the usual potentials, a cutoff of 600 eV or four k-points moved an element's in r²SCAN by under 1% on average. No larger cell was tried, and no second code has repeated a film. Against seven measured couplings of Zn, Ga and O in crystalline oxides and hydroxides, r²SCAN's median miss was 20%, which misses our bar of 15%, LAK's 20% and HSE06's 18%. r²SCAN's were 20 to 26% too small at three Ga, 43% at the one Zn, and up to 17% too large at three O. With semicore potentials, which we tried afterwards, its median miss was 18%. We found none at In or H, or in a film."], "members": [{"member": "cell 1, site 102, H 179 (InGa)", "r²SCAN": 0.093, "LAK": 0.097, "HSE06": 0.096}, {"member": "cell 1, site 102, H 180 (InGa)", "r²SCAN": 0.049, "LAK": 0.051, "HSE06": 0.05}, {"member": "cell 2, site 76, H 179 (InGa)", "r²SCAN": 0.072, "LAK": 0.075, "HSE06": 0.073}, {"member": "cell 2, site 76, H 180 (Ga)", "r²SCAN": 0.079, "LAK": 0.082, "HSE06": 0.08}, {"member": "cell 3, site 142, H 179 (InGa)", "r²SCAN": 0.106, "LAK": 0.11, "HSE06": 0.108}, {"member": "cell 3, site 142, H 180 (Ga)", "r²SCAN": 0.076, "LAK": 0.079, "HSE06": 0.077}, {"member": "cell 4, site 170, H 179 (In2)", "r²SCAN": 0.042, "LAK": 0.044, "HSE06": 0.044}, {"member": "cell 4, site 170, H 180 (In3)", "r²SCAN": 0.037, "LAK": 0.038, "HSE06": 0.038}, {"member": "cell 5, site 89, H 179 (In2)", "r²SCAN": 0.055, "LAK": 0.057, "HSE06": 0.057}, {"member": "cell 5, site 89, H 180 (In2)", "r²SCAN": 0.066, "LAK": 0.069, "HSE06": 0.069}, {"member": "cell 6, site 172, H 179 (In2)", "r²SCAN": 0.032, "LAK": 0.033, "HSE06": 0.033}, {"member": "cell 6, site 172, H 180 (In2)", "r²SCAN": 0.082, "LAK": 0.085, "HSE06": 0.085}, {"member": "cell 7, site 149, H 179 (InGa)", "r²SCAN": 0.091, "LAK": 0.095, "HSE06": 0.092}, {"member": "cell 7, site 149, H 180 (InGa)", "r²SCAN": 0.081, "LAK": 0.084, "HSE06": 0.081}, {"member": "cell 8, site 91, H 179 (InGa)", "r²SCAN": 0.081, "LAK": 0.084, "HSE06": 0.084}, {"member": "cell 8, site 91, H 180 (In2)", "r²SCAN": 0.071, "LAK": 0.073, "HSE06": 0.073}], "agreement": {"margin": 0.002, "all methods": {"on_each_member's_sign": {"agree": 16, "disagree": 0}, "on_each_pair's_order": {"agree": 113, "disagree": 0, "too_close_to_tell": 7}}, "LAK against r²SCAN": {"on_each_member's_sign": {"agree": 16, "disagree": 0}, "on_each_pair's_order": {"agree": 113, "disagree": 0, "too_close_to_tell": 7}, "mean_difference": 0.00269, "mean_absolute_difference_as_percent_of_the_mean_size": 3.9, "mean_absolute_difference_in_changes_between_members_as_percent_of_their_mean_size": 4.3}, "HSE06 against r²SCAN": {"on_each_member's_sign": {"agree": 16, "disagree": 0}, "on_each_pair's_order": {"agree": 113, "disagree": 0, "too_close_to_tell": 7}, "mean_difference": 0.00169, "mean_absolute_difference_as_percent_of_the_mean_size": 2.4, "mean_absolute_difference_in_changes_between_members_as_percent_of_their_mean_size": 4.3}}}, {"quantity": "the size of ²H's C_Q at an H on metal at charge +2, in MHz", "methods_and_checks": ["Plane-wave PAW DFT in VASP 6.6.1, with the potentials In_d, Ga_d_GW, Zn, O and H, at 450 eV, in a periodic amorphous cell of about 72 metal atoms, made self-consistent at the one k-point (¼, ¼, ¼). Each run begins with a rough one in PBEsol, which in a charged cell gives a BRMIX warning, as it starts from neutral atoms. Every run is a single point at a structure that r²SCAN relaxed in our DFT code, in a cell that a learned potential had quenched. A defect's structure is a minimum from a search about one site. It needn't be the lowest there, nor its charge the stable one. The cell has one defect for about 100 O, and a uniform background cancels any charge. Its O are matched to the perfect film's by the least movement, which also names any vacant site, and a distance from the defect is from the nearest of that site and its H. r²SCAN and LAK are meta-GGAs, and HSE06 is a screened hybrid. A quadrupole coupling, as NMR sees it, is C_Q = eQV_zz/h, where V_zz is the largest principal value in size of the electric field gradient at the nucleus, with the atoms at rest and no spin. η is that tensor's asymmetry, from 0 to 1, and near 1 the sign of C_Q means little. Q is 2.85783 for ²H, −25.58 for ¹⁷O, 772 for ¹¹⁵In, 107 for ⁷¹Ga and 122 for ⁶⁷Zn, in mb (Pyykkö, Mol. Phys. 116, 1328, 2018), the last good to 8%. The cores are frozen, so their polarisation is left out. The atoms described are any H, any hydroxyl's O, the nearest metal to any H on metal and, where electrons are trapped, the nearby metal or pair of metals whose spheres gain most s electrons in r²SCAN. Beside an H, those must also match the metals that hold the electrons in our DFT code. If that leaves no O or no metal, the most changed one is added, which is that within 4 Å whose 1s level the defect moves most, up or down. In, Ga and Zn count as bonded to O within 2.65, 2.35 and 2.5 Å, and to H within 2.45, 2.2 and 2.25, and H to O within 1.3. Against PySCF's r²SCAN with all electrons in 11 small molecules, the gradients at In, Ga and Zn were on average 10 to 12% too small with the usual potentials, and 2 to 4% with semicore ones, which free the next s and p shells. With either they were about 4% too small at O, and 3% too large at H. In four cells of amorphous InGaZnO₄, semicore potentials raised In's by 10%, Ga's by 9% and Zn's by 4%. No value here is corrected for that. In five defects' cells with the usual potentials, a cutoff of 600 eV or four k-points moved an element's in r²SCAN by under 1% on average. No larger cell was tried, and no second code has repeated a film. Against seven measured couplings of Zn, Ga and O in crystalline oxides and hydroxides, r²SCAN's median miss was 20%, which misses our bar of 15%, LAK's 20% and HSE06's 18%. r²SCAN's were 20 to 26% too small at three Ga, 43% at the one Zn, and up to 17% too large at three O. With semicore potentials, which we tried afterwards, its median miss was 18%. We found none at In or H, or in a film."], "members": [{"member": "cell 1, site 102, H 179 (InGa)", "r²SCAN": 0.083, "LAK": 0.086, "HSE06": 0.085}, {"member": "cell 2, site 76, H 179 (InGa)", "r²SCAN": 0.099, "LAK": 0.103, "HSE06": 0.101}, {"member": "cell 3, site 142, H 179 (InGa)", "note": "Its form leaves a lasting rearrangement of the film.", "r²SCAN": 0.069, "LAK": 0.073, "HSE06": 0.07}, {"member": "cell 4, site 170, H 179 (In3)", "r²SCAN": 0.042, "LAK": 0.043, "HSE06": 0.043}, {"member": "cell 5, site 89, H 179 (In3)", "r²SCAN": 0.021, "LAK": 0.022, "HSE06": 0.022}, {"member": "cell 6, site 172, H 179 (In2)", "r²SCAN": 0.031, "LAK": 0.032, "HSE06": 0.031}, {"member": "cell 7, site 149, H 179 (In2Ga)", "r²SCAN": 0.079, "LAK": 0.082, "HSE06": 0.079}, {"member": "cell 8, site 91, H 179 (In2Ga)", "r²SCAN": 0.025, "LAK": 0.026, "HSE06": 0.027}], "agreement": {"margin": 0.002, "all methods": {"on_each_member's_sign": {"agree": 8, "disagree": 0}, "on_each_pair's_order": {"agree": 28, "disagree": 0}}, "LAK against r²SCAN": {"on_each_member's_sign": {"agree": 8, "disagree": 0}, "on_each_pair's_order": {"agree": 28, "disagree": 0}, "mean_difference": 0.00225, "mean_absolute_difference_as_percent_of_the_mean_size": 4.0, "mean_absolute_difference_in_changes_between_members_as_percent_of_their_mean_size": 4.4}, "HSE06 against r²SCAN": {"on_each_member's_sign": {"agree": 8, "disagree": 0}, "on_each_pair's_order": {"agree": 28, "disagree": 0}, "mean_difference": 0.00112, "mean_absolute_difference_as_percent_of_the_mean_size": 2.0, "mean_absolute_difference_in_changes_between_members_as_percent_of_their_mean_size": 2.7}}}, {"quantity": "the size of ²H's C_Q at a hydroxyl's H at charge +2, in MHz", "methods_and_checks": ["Plane-wave PAW DFT in VASP 6.6.1, with the potentials In_d, Ga_d_GW, Zn, O and H, at 450 eV, in a periodic amorphous cell of about 72 metal atoms, made self-consistent at the one k-point (¼, ¼, ¼). Each run begins with a rough one in PBEsol, which in a charged cell gives a BRMIX warning, as it starts from neutral atoms. Every run is a single point at a structure that r²SCAN relaxed in our DFT code, in a cell that a learned potential had quenched. A defect's structure is a minimum from a search about one site. It needn't be the lowest there, nor its charge the stable one. The cell has one defect for about 100 O, and a uniform background cancels any charge. Its O are matched to the perfect film's by the least movement, which also names any vacant site, and a distance from the defect is from the nearest of that site and its H. r²SCAN and LAK are meta-GGAs, and HSE06 is a screened hybrid. A quadrupole coupling, as NMR sees it, is C_Q = eQV_zz/h, where V_zz is the largest principal value in size of the electric field gradient at the nucleus, with the atoms at rest and no spin. η is that tensor's asymmetry, from 0 to 1, and near 1 the sign of C_Q means little. Q is 2.85783 for ²H, −25.58 for ¹⁷O, 772 for ¹¹⁵In, 107 for ⁷¹Ga and 122 for ⁶⁷Zn, in mb (Pyykkö, Mol. Phys. 116, 1328, 2018), the last good to 8%. The cores are frozen, so their polarisation is left out. The atoms described are any H, any hydroxyl's O, the nearest metal to any H on metal and, where electrons are trapped, the nearby metal or pair of metals whose spheres gain most s electrons in r²SCAN. Beside an H, those must also match the metals that hold the electrons in our DFT code. If that leaves no O or no metal, the most changed one is added, which is that within 4 Å whose 1s level the defect moves most, up or down. In, Ga and Zn count as bonded to O within 2.65, 2.35 and 2.5 Å, and to H within 2.45, 2.2 and 2.25, and H to O within 1.3. Against PySCF's r²SCAN with all electrons in 11 small molecules, the gradients at In, Ga and Zn were on average 10 to 12% too small with the usual potentials, and 2 to 4% with semicore ones, which free the next s and p shells. With either they were about 4% too small at O, and 3% too large at H. In four cells of amorphous InGaZnO₄, semicore potentials raised In's by 10%, Ga's by 9% and Zn's by 4%. No value here is corrected for that. In five defects' cells with the usual potentials, a cutoff of 600 eV or four k-points moved an element's in r²SCAN by under 1% on average. No larger cell was tried, and no second code has repeated a film. Against seven measured couplings of Zn, Ga and O in crystalline oxides and hydroxides, r²SCAN's median miss was 20%, which misses our bar of 15%, LAK's 20% and HSE06's 18%. r²SCAN's were 20 to 26% too small at three Ga, 43% at the one Zn, and up to 17% too large at three O. With semicore potentials, which we tried afterwards, its median miss was 18%. We found none at In or H, or in a film."], "members": [{"member": "cell 1, site 102, H 180 (In2Ga)", "r²SCAN": 0.288, "LAK": 0.289, "HSE06": 0.29}, {"member": "cell 2, site 76, H 180 (In3)", "r²SCAN": 0.202, "LAK": 0.199, "HSE06": 0.202}, {"member": "cell 3, site 142, H 180 (InGa)", "note": "Its form leaves a lasting rearrangement of the film.", "r²SCAN": 0.216, "LAK": 0.214, "HSE06": 0.216}, {"member": "cell 4, site 170, H 180 (In2Ga)", "r²SCAN": 0.257, "LAK": 0.256, "HSE06": 0.259}, {"member": "cell 5, site 89, H 180 (In3)", "r²SCAN": 0.153, "LAK": 0.147, "HSE06": 0.152}, {"member": "cell 6, site 172, H 180 (In3)", "r²SCAN": 0.289, "LAK": 0.29, "HSE06": 0.291}, {"member": "cell 7, site 149, H 180 (In2Ga)", "r²SCAN": 0.237, "LAK": 0.236, "HSE06": 0.238}, {"member": "cell 8, site 91, H 180 (In2Ga)", "r²SCAN": 0.191, "LAK": 0.189, "HSE06": 0.191}], "agreement": {"margin": 0.002, "all methods": {"on_each_member's_sign": {"agree": 8, "disagree": 0}, "on_each_pair's_order": {"agree": 27, "disagree": 0, "too_close_to_tell": 1}}, "LAK against r²SCAN": {"on_each_member's_sign": {"agree": 8, "disagree": 0}, "on_each_pair's_order": {"agree": 27, "disagree": 0, "too_close_to_tell": 1}, "mean_difference": -0.00163, "mean_absolute_difference_as_percent_of_the_mean_size": 0.9, "mean_absolute_difference_in_changes_between_members_as_percent_of_their_mean_size": 4.5}, "HSE06 against r²SCAN": {"on_each_member's_sign": {"agree": 8, "disagree": 0}, "on_each_pair's_order": {"agree": 27, "disagree": 0, "too_close_to_tell": 1}, "mean_difference": 0.00075, "mean_absolute_difference_as_percent_of_the_mean_size": 0.4, "mean_absolute_difference_in_changes_between_members_as_percent_of_their_mean_size": 2.3}}}, {"quantity": "the size of ¹⁷O's C_Q at a hydroxyl's O at charge +2, in MHz", "methods_and_checks": ["Plane-wave PAW DFT in VASP 6.6.1, with the potentials In_d, Ga_d_GW, Zn, O and H, at 450 eV, in a periodic amorphous cell of about 72 metal atoms, made self-consistent at the one k-point (¼, ¼, ¼). Each run begins with a rough one in PBEsol, which in a charged cell gives a BRMIX warning, as it starts from neutral atoms. Every run is a single point at a structure that r²SCAN relaxed in our DFT code, in a cell that a learned potential had quenched. A defect's structure is a minimum from a search about one site. It needn't be the lowest there, nor its charge the stable one. The cell has one defect for about 100 O, and a uniform background cancels any charge. Its O are matched to the perfect film's by the least movement, which also names any vacant site, and a distance from the defect is from the nearest of that site and its H. r²SCAN and LAK are meta-GGAs, and HSE06 is a screened hybrid. A quadrupole coupling, as NMR sees it, is C_Q = eQV_zz/h, where V_zz is the largest principal value in size of the electric field gradient at the nucleus, with the atoms at rest and no spin. η is that tensor's asymmetry, from 0 to 1, and near 1 the sign of C_Q means little. Q is 2.85783 for ²H, −25.58 for ¹⁷O, 772 for ¹¹⁵In, 107 for ⁷¹Ga and 122 for ⁶⁷Zn, in mb (Pyykkö, Mol. Phys. 116, 1328, 2018), the last good to 8%. The cores are frozen, so their polarisation is left out. The atoms described are any H, any hydroxyl's O, the nearest metal to any H on metal and, where electrons are trapped, the nearby metal or pair of metals whose spheres gain most s electrons in r²SCAN. Beside an H, those must also match the metals that hold the electrons in our DFT code. If that leaves no O or no metal, the most changed one is added, which is that within 4 Å whose 1s level the defect moves most, up or down. In, Ga and Zn count as bonded to O within 2.65, 2.35 and 2.5 Å, and to H within 2.45, 2.2 and 2.25, and H to O within 1.3. Against PySCF's r²SCAN with all electrons in 11 small molecules, the gradients at In, Ga and Zn were on average 10 to 12% too small with the usual potentials, and 2 to 4% with semicore ones, which free the next s and p shells. With either they were about 4% too small at O, and 3% too large at H. In four cells of amorphous InGaZnO₄, semicore potentials raised In's by 10%, Ga's by 9% and Zn's by 4%. No value here is corrected for that. In five defects' cells with the usual potentials, a cutoff of 600 eV or four k-points moved an element's in r²SCAN by under 1% on average. No larger cell was tried, and no second code has repeated a film. Against seven measured couplings of Zn, Ga and O in crystalline oxides and hydroxides, r²SCAN's median miss was 20%, which misses our bar of 15%, LAK's 20% and HSE06's 18%. r²SCAN's were 20 to 26% too small at three Ga, 43% at the one Zn, and up to 17% too large at three O. With semicore potentials, which we tried afterwards, its median miss was 18%. We found none at In or H, or in a film."], "members": [{"member": "cell 1, site 102, O 111 (In2Ga)", "r²SCAN": 6.27, "LAK": 6.54, "HSE06": 6.21}, {"member": "cell 2, site 76, O 133 (In3)", "r²SCAN": 4.51, "LAK": 4.76, "HSE06": 4.53}, {"member": "cell 3, site 142, O 139 (InGa)", "note": "Its form leaves a lasting rearrangement of the film.", "r²SCAN": 5.32, "LAK": 5.12, "HSE06": 5.52}, {"member": "cell 4, site 170, O 151 (In2Ga)", "r²SCAN": 5.2, "LAK": 5.58, "HSE06": 5.14}, {"member": "cell 5, site 89, O 153 (In3)", "r²SCAN": 3.59, "LAK": 3.66, "HSE06": 3.67}, {"member": "cell 6, site 172, O 82 (In3)", "r²SCAN": 6.28, "LAK": 6.61, "HSE06": 6.21}, {"member": "cell 7, site 149, O 128 (In2Ga)", "r²SCAN": 5.11, "LAK": 5.31, "HSE06": 5.23}, {"member": "cell 8, site 91, O 134 (In2Ga)", "r²SCAN": 4.41, "LAK": 4.73, "HSE06": 4.4}], "agreement": {"margin": 0.02, "all methods": {"on_each_member's_sign": {"agree": 8, "disagree": 0}, "on_each_pair's_order": {"agree": 24, "disagree": 3, "too_close_to_tell": 1}}, "LAK against r²SCAN": {"on_each_member's_sign": {"agree": 8, "disagree": 0}, "on_each_pair's_order": {"agree": 25, "disagree": 2, "too_close_to_tell": 1}, "mean_difference": 0.203, "mean_absolute_difference_as_percent_of_the_mean_size": 5.0, "mean_absolute_difference_in_changes_between_members_as_percent_of_their_mean_size": 18.7}, "HSE06 against r²SCAN": {"on_each_member's_sign": {"agree": 8, "disagree": 0}, "on_each_pair's_order": {"agree": 26, "disagree": 1, "too_close_to_tell": 1}, "mean_difference": 0.0275, "mean_absolute_difference_as_percent_of_the_mean_size": 1.5, "mean_absolute_difference_in_changes_between_members_as_percent_of_their_mean_size": 10.6}}}, {"quantity": "the size of ¹⁷O's C_Q at the most changed O within 4 Å at charge 0, in MHz", "methods_and_checks": ["Plane-wave PAW DFT in VASP 6.6.1, with the potentials In_d, Ga_d_GW, Zn, O and H, at 450 eV, in a periodic amorphous cell of about 72 metal atoms, made self-consistent at the one k-point (¼, ¼, ¼). Each run begins with a rough one in PBEsol, which in a charged cell gives a BRMIX warning, as it starts from neutral atoms. Every run is a single point at a structure that r²SCAN relaxed in our DFT code, in a cell that a learned potential had quenched. A defect's structure is a minimum from a search about one site. It needn't be the lowest there, nor its charge the stable one. The cell has one defect for about 100 O, and a uniform background cancels any charge. Its O are matched to the perfect film's by the least movement, which also names any vacant site, and a distance from the defect is from the nearest of that site and its H. r²SCAN and LAK are meta-GGAs, and HSE06 is a screened hybrid. A quadrupole coupling, as NMR sees it, is C_Q = eQV_zz/h, where V_zz is the largest principal value in size of the electric field gradient at the nucleus, with the atoms at rest and no spin. η is that tensor's asymmetry, from 0 to 1, and near 1 the sign of C_Q means little. Q is 2.85783 for ²H, −25.58 for ¹⁷O, 772 for ¹¹⁵In, 107 for ⁷¹Ga and 122 for ⁶⁷Zn, in mb (Pyykkö, Mol. Phys. 116, 1328, 2018), the last good to 8%. The cores are frozen, so their polarisation is left out. The atoms described are any H, any hydroxyl's O, the nearest metal to any H on metal and, where electrons are trapped, the nearby metal or pair of metals whose spheres gain most s electrons in r²SCAN. Beside an H, those must also match the metals that hold the electrons in our DFT code. If that leaves no O or no metal, the most changed one is added, which is that within 4 Å whose 1s level the defect moves most, up or down. In, Ga and Zn count as bonded to O within 2.65, 2.35 and 2.5 Å, and to H within 2.45, 2.2 and 2.25, and H to O within 1.3. Against PySCF's r²SCAN with all electrons in 11 small molecules, the gradients at In, Ga and Zn were on average 10 to 12% too small with the usual potentials, and 2 to 4% with semicore ones, which free the next s and p shells. With either they were about 4% too small at O, and 3% too large at H. In four cells of amorphous InGaZnO₄, semicore potentials raised In's by 10%, Ga's by 9% and Zn's by 4%. No value here is corrected for that. In five defects' cells with the usual potentials, a cutoff of 600 eV or four k-points moved an element's in r²SCAN by under 1% on average. No larger cell was tried, and no second code has repeated a film. Against seven measured couplings of Zn, Ga and O in crystalline oxides and hydroxides, r²SCAN's median miss was 20%, which misses our bar of 15%, LAK's 20% and HSE06's 18%. r²SCAN's were 20 to 26% too small at three Ga, 43% at the one Zn, and up to 17% too large at three O. With semicore potentials, which we tried afterwards, its median miss was 18%. We found none at In or H, or in a film."], "members": [{"member": "cell 1, site 102, O 92 (In3Ga)", "r²SCAN": 2.26, "LAK": 2.14, "HSE06": 2.31}, {"member": "cell 2, site 76, O 162 (In2Ga)", "r²SCAN": 5.74, "LAK": 5.46, "HSE06": 5.92}, {"member": "cell 3, site 142, O 178 (In3Ga)", "r²SCAN": 2.22, "LAK": 2.04, "HSE06": 2.4}, {"member": "cell 4, site 170, O 170 (In4)", "r²SCAN": 2.84, "LAK": 2.62, "HSE06": 2.98}, {"member": "cell 5, site 89, O 168 (In4)", "r²SCAN": 1.76, "LAK": 1.62, "HSE06": 1.87}, {"member": "cell 6, site 172, O 118 (In3Ga)", "r²SCAN": 2.27, "LAK": 2.18, "HSE06": 2.33}, {"member": "cell 7, site 149, O 140 (In2Ga)", "r²SCAN": 5.43, "LAK": 5.26, "HSE06": 5.58}, {"member": "cell 8, site 91, O 139 (In3)", "r²SCAN": 5.6, "LAK": 5.13, "HSE06": 5.89}], "agreement": {"margin": 0.02, "all methods": {"on_each_member's_sign": {"agree": 8, "disagree": 0}, "on_each_pair's_order": {"agree": 24, "disagree": 3, "too_close_to_tell": 1}}, "LAK against r²SCAN": {"on_each_member's_sign": {"agree": 8, "disagree": 0}, "on_each_pair's_order": {"agree": 26, "disagree": 1, "too_close_to_tell": 1}, "mean_difference": -0.209, "mean_absolute_difference_as_percent_of_the_mean_size": 5.9, "mean_absolute_difference_in_changes_between_members_as_percent_of_their_mean_size": 6.8}, "HSE06 against r²SCAN": {"on_each_member's_sign": {"agree": 8, "disagree": 0}, "on_each_pair's_order": {"agree": 25, "disagree": 2, "too_close_to_tell": 1}, "mean_difference": 0.145, "mean_absolute_difference_as_percent_of_the_mean_size": 4.1, "mean_absolute_difference_in_changes_between_members_as_percent_of_their_mean_size": 4.6}}}, {"quantity": "the size of ¹¹⁵In's C_Q at the nearest metal to an H on metal at charge +2, in MHz", "methods_and_checks": ["Plane-wave PAW DFT in VASP 6.6.1, with the potentials In_d, Ga_d_GW, Zn, O and H, at 450 eV, in a periodic amorphous cell of about 72 metal atoms, made self-consistent at the one k-point (¼, ¼, ¼). Each run begins with a rough one in PBEsol, which in a charged cell gives a BRMIX warning, as it starts from neutral atoms. Every run is a single point at a structure that r²SCAN relaxed in our DFT code, in a cell that a learned potential had quenched. A defect's structure is a minimum from a search about one site. It needn't be the lowest there, nor its charge the stable one. The cell has one defect for about 100 O, and a uniform background cancels any charge. Its O are matched to the perfect film's by the least movement, which also names any vacant site, and a distance from the defect is from the nearest of that site and its H. r²SCAN and LAK are meta-GGAs, and HSE06 is a screened hybrid. A quadrupole coupling, as NMR sees it, is C_Q = eQV_zz/h, where V_zz is the largest principal value in size of the electric field gradient at the nucleus, with the atoms at rest and no spin. η is that tensor's asymmetry, from 0 to 1, and near 1 the sign of C_Q means little. Q is 2.85783 for ²H, −25.58 for ¹⁷O, 772 for ¹¹⁵In, 107 for ⁷¹Ga and 122 for ⁶⁷Zn, in mb (Pyykkö, Mol. Phys. 116, 1328, 2018), the last good to 8%. The cores are frozen, so their polarisation is left out. The atoms described are any H, any hydroxyl's O, the nearest metal to any H on metal and, where electrons are trapped, the nearby metal or pair of metals whose spheres gain most s electrons in r²SCAN. Beside an H, those must also match the metals that hold the electrons in our DFT code. If that leaves no O or no metal, the most changed one is added, which is that within 4 Å whose 1s level the defect moves most, up or down. In, Ga and Zn count as bonded to O within 2.65, 2.35 and 2.5 Å, and to H within 2.45, 2.2 and 2.25, and H to O within 1.3. Against PySCF's r²SCAN with all electrons in 11 small molecules, the gradients at In, Ga and Zn were on average 10 to 12% too small with the usual potentials, and 2 to 4% with semicore ones, which free the next s and p shells. With either they were about 4% too small at O, and 3% too large at H. In four cells of amorphous InGaZnO₄, semicore potentials raised In's by 10%, Ga's by 9% and Zn's by 4%. No value here is corrected for that. In five defects' cells with the usual potentials, a cutoff of 600 eV or four k-points moved an element's in r²SCAN by under 1% on average. No larger cell was tried, and no second code has repeated a film. Against seven measured couplings of Zn, Ga and O in crystalline oxides and hydroxides, r²SCAN's median miss was 20%, which misses our bar of 15%, LAK's 20% and HSE06's 18%. r²SCAN's were 20 to 26% too small at three Ga, 43% at the one Zn, and up to 17% too large at three O. With semicore potentials, which we tried afterwards, its median miss was 18%. We found none at In or H, or in a film."], "members": [{"member": "cell 4, site 170, In 12 (5 O and 1 H)", "r²SCAN": 313.0, "LAK": 313.0, "HSE06": 330.0}, {"member": "cell 5, site 89, In 10 (4 O and 1 H)", "r²SCAN": 165.0, "LAK": 168.0, "HSE06": 179.0}, {"member": "cell 6, site 172, In 11 (5 O and 1 H)", "r²SCAN": 131.0, "LAK": 131.0, "HSE06": 138.0}], "agreement": {"margin": 2.0, "all methods": {"on_each_member's_sign": {"agree": 3, "disagree": 0}, "on_each_pair's_order": {"agree": 3, "disagree": 0}}, "LAK against r²SCAN": {"on_each_member's_sign": {"agree": 3, "disagree": 0}, "on_each_pair's_order": {"agree": 3, "disagree": 0}, "mean_difference": 1.0, "mean_absolute_difference_as_percent_of_the_mean_size": 0.5, "mean_absolute_difference_in_changes_between_members_as_percent_of_their_mean_size": 1.6}, "HSE06 against r²SCAN": {"on_each_member's_sign": {"agree": 3, "disagree": 0}, "on_each_pair's_order": {"agree": 3, "disagree": 0}, "mean_difference": 12.7, "mean_absolute_difference_as_percent_of_the_mean_size": 6.2, "mean_absolute_difference_in_changes_between_members_as_percent_of_their_mean_size": 5.5}}}, {"quantity": "the size of ¹¹⁵In's C_Q at the nearest metal to an H on metal at charge 0, in MHz", "methods_and_checks": ["Plane-wave PAW DFT in VASP 6.6.1, with the potentials In_d, Ga_d_GW, Zn, O and H, at 450 eV, in a periodic amorphous cell of about 72 metal atoms, made self-consistent at the one k-point (¼, ¼, ¼). Each run begins with a rough one in PBEsol, which in a charged cell gives a BRMIX warning, as it starts from neutral atoms. Every run is a single point at a structure that r²SCAN relaxed in our DFT code, in a cell that a learned potential had quenched. A defect's structure is a minimum from a search about one site. It needn't be the lowest there, nor its charge the stable one. The cell has one defect for about 100 O, and a uniform background cancels any charge. Its O are matched to the perfect film's by the least movement, which also names any vacant site, and a distance from the defect is from the nearest of that site and its H. r²SCAN and LAK are meta-GGAs, and HSE06 is a screened hybrid. A quadrupole coupling, as NMR sees it, is C_Q = eQV_zz/h, where V_zz is the largest principal value in size of the electric field gradient at the nucleus, with the atoms at rest and no spin. η is that tensor's asymmetry, from 0 to 1, and near 1 the sign of C_Q means little. Q is 2.85783 for ²H, −25.58 for ¹⁷O, 772 for ¹¹⁵In, 107 for ⁷¹Ga and 122 for ⁶⁷Zn, in mb (Pyykkö, Mol. Phys. 116, 1328, 2018), the last good to 8%. The cores are frozen, so their polarisation is left out. The atoms described are any H, any hydroxyl's O, the nearest metal to any H on metal and, where electrons are trapped, the nearby metal or pair of metals whose spheres gain most s electrons in r²SCAN. Beside an H, those must also match the metals that hold the electrons in our DFT code. If that leaves no O or no metal, the most changed one is added, which is that within 4 Å whose 1s level the defect moves most, up or down. In, Ga and Zn count as bonded to O within 2.65, 2.35 and 2.5 Å, and to H within 2.45, 2.2 and 2.25, and H to O within 1.3. Against PySCF's r²SCAN with all electrons in 11 small molecules, the gradients at In, Ga and Zn were on average 10 to 12% too small with the usual potentials, and 2 to 4% with semicore ones, which free the next s and p shells. With either they were about 4% too small at O, and 3% too large at H. In four cells of amorphous InGaZnO₄, semicore potentials raised In's by 10%, Ga's by 9% and Zn's by 4%. No value here is corrected for that. In five defects' cells with the usual potentials, a cutoff of 600 eV or four k-points moved an element's in r²SCAN by under 1% on average. No larger cell was tried, and no second code has repeated a film. Against seven measured couplings of Zn, Ga and O in crystalline oxides and hydroxides, r²SCAN's median miss was 20%, which misses our bar of 15%, LAK's 20% and HSE06's 18%. r²SCAN's were 20 to 26% too small at three Ga, 43% at the one Zn, and up to 17% too large at three O. With semicore potentials, which we tried afterwards, its median miss was 18%. We found none at In or H, or in a film."], "members": [{"member": "cell 4, site 170, In 23 (6 O and 1 H)", "r²SCAN": 76.0, "LAK": 76.0, "HSE06": 80.0}, {"member": "cell 4, site 170, In 42 (5 O and 1 H)", "r²SCAN": 211.0, "LAK": 213.0, "HSE06": 219.0}, {"member": "cell 5, site 89, In 10 (4 O and 1 H)", "r²SCAN": 189.0, "LAK": 186.0, "HSE06": 196.0}, {"member": "cell 5, site 89, In 6 (5 O and 1 H)", "r²SCAN": 241.0, "LAK": 241.0, "HSE06": 249.0}, {"member": "cell 6, site 172, In 13 (5 O and 1 H)", "r²SCAN": 139.0, "LAK": 138.0, "HSE06": 145.0}, {"member": "cell 6, site 172, In 26 (6 O and 1 H)", "r²SCAN": 225.0, "LAK": 224.0, "HSE06": 236.0}, {"member": "cell 8, site 91, In 29 (5 O and 1 H)", "r²SCAN": 198.0, "LAK": 197.0, "HSE06": 201.0}], "agreement": {"margin": 2.0, "all methods": {"on_each_member's_sign": {"agree": 7, "disagree": 0}, "on_each_pair's_order": {"agree": 21, "disagree": 0}}, "LAK against r²SCAN": {"on_each_member's_sign": {"agree": 7, "disagree": 0}, "on_each_pair's_order": {"agree": 21, "disagree": 0}, "mean_difference": -0.571, "mean_absolute_difference_as_percent_of_the_mean_size": 0.6, "mean_absolute_difference_in_changes_between_members_as_percent_of_their_mean_size": 2.6}, "HSE06 against r²SCAN": {"on_each_member's_sign": {"agree": 7, "disagree": 0}, "on_each_pair's_order": {"agree": 21, "disagree": 0}, "mean_difference": 6.71, "mean_absolute_difference_as_percent_of_the_mean_size": 3.7, "mean_absolute_difference_in_changes_between_members_as_percent_of_their_mean_size": 4.9}}}]}